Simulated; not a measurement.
{"formula": "CaLa2Au3", "space_group": "Cmmm", "property": "Bader charges", "method": {"name": "r²SCAN, with Bader's analysis of the density", "program": "our DFT code", "known_error": "In our tests on over 100 crystals, our DFT code's and VASP's mean charges of an element differed by 0.01 e in the median, and by about 0.3 e at most, in perchlorates, where our DFT code's match a calculation with all the electrons."}, "notes": ["Sites are numbered by element in the order of the structure's list, and are given only where an element's atoms differ by 0.05 e or more.", "A Bader charge is not an oxidation state: in a salt it's usually smaller, and in an alloy it also counts how the atoms share the space.", "Our own script averages the atoms' charges, and gives any maximum of the density on a bond between two like atoms of a non-metal or metalloid to those atoms.", "Electrons between the atoms, as in an electride, count as an atom's unless the density has a maximum there.", "The values leave out spin–orbit coupling."], "structure": {"cell": {"a": 5.26, "b": 15.951, "c": 3.705}, "sites": [["Ca", "2a", 0, 0, 0], ["La", "4i", 0, 0.3389, 0], ["Au", "2c", 0.5, 0, 0.5], ["Au", "4j", 0, 0.1732, 0.5]], "relaxed_in": "r²SCAN", "starting_structure": "a calculated one from the Alexandria database"}, "values": {"mean_charges_e": {"Ca": 1.39, "La": 1.5, "Au": -1.46}, "charges_of_unlike_sites_e": {"Au1": -1.52, "Au2": -1.44}, "mean_basin_volumes_Å3": {"Ca": 14.7, "La": 22.2, "Au": 32.1}}, "ground_state": {"method": "r²SCAN", "program": "our DFT code", "energy_above_hull_meV_per_atom": 47, "magnetic_order": "none"}, "run_times": {"this_property": ["Our DFT code, r²SCAN single point with Bader charges (6 atoms, 560 k-points): 22 s on 4 vCPUs (AMD EPYC)."]}}